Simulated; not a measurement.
{"formula": "Ba2CaCrO6", "space_group": "Fm-3m", "property": "lattice thermal conductivity", "of": {"temperature_K": 600}, "method": {"name": "the phonons' Boltzmann equation with three-phonon, four-phonon and isotope scattering, and wave-like tunnelling between branches, on forces from r²SCAN", "program": "The DFT code, phono3py 4.13 and FourPhonon 1.3, with our own scripts for the force constants", "known_error": "In our tests near 300 K, some in PBEsol, crystals that were too anharmonic for this method or had imaginary modes came out at 0.3 to 4 times the measured value."}, "notes": ["The crystal is taken as perfectly ordered, and any mixing of its elements on one kind of site, as in a solid solution, would usually lower the conductivity, and greatly if their masses differ widely.", "Wavevectors q are in the reciprocal axes of the conventional cell."], "caution": "Some of these results are doubtful; see the notes after them.", "values": {"conductivity_W_per_m_K": null}, "structure": {"cell": {"a": 8.208}, "sites": [["Ba", "8c", 0.25, 0.25, 0.25], ["Ca", "4a", 0, 0, 0], ["Cr", "4b", 0.5, 0.5, 0.5], ["O", "24e", 0.2768, 0, 0]], "relaxed_in": "r²SCAN", "starting_structure": "a calculated one from the Open Quantum Materials Database"}, "ground_state": {"method": "r²SCAN", "program": "dft", "energy_above_hull_meV_per_atom": 98, "magnetic_order": "none"}, "notes_on_the_results": {"notes": ["The conductivity isn't settled, since at 600 K the calculated widths of its phonons are on average 20.5% of their frequencies, counting none as over 100%, and we trust this perturbation theory only up to 8%. The fitted force constants give no imaginary phonon.", "The solution itself came to 1.63 W/(m K), as a mean over directions. That and the figures below may be far off, and count as no values. In our tests, crystals that were too anharmonic mostly came out at 0.4 to 0.9 times their measured conductivities, but CuI at 4 times. The force constants were fitted to the forces in 52 randomly displaced supercells, with Born charges found by perturbation theory with r²SCAN.", "The heat capacity is 2.84 MJ/(m³ K). In displacements as large as classical thermal motion's, the cubic forces are 23% of the harmonic ones. The strongest bonds set that figure, which says little of a loosely held atom. Over all the modes, most of which carry little heat, the phonons' widths are on average 20.5% of their frequencies. Four-phonon collisions make 20% of the scattering of those that carry the heat.", "Half of the heat is carried by phonons below 57 cm⁻¹, and nine tenths below 257, in a spectrum that reaches 759 and whose widest gap runs from 687 to 738. Half is carried by free paths of over 4.8 nm, in modes that hold 0.74% of the heat capacity. Half is carried by phonons that are faster than 2.9 km/s, and half by those that live longer than 1.7 ps. These medians follow whichever modes still carry the heat, so more scattering can raise them.", "By frequency, in steps of 50 cm⁻¹ from zero, the shares of the heat are 40, 25, 11, 11, 2, 5, 1 and 1%, with 4% above 400. By branch, counted from the lowest at each wavevector, the first 6 carry 17, 17, 26, 2, 3 and 2%, and the other 24 together 33%.", "These are the 8 modes with the largest shares of the heat on this mesh of 729 wavevectors, each with its number of equivalent wavevectors, its frequency, speed and lifetime, and their joint share: branch 3 at q = (1/9, 1/9, 1/9), ×8, 46 cm⁻¹, 5.5 km/s, 6.7 ps, 13.8%; branch 3 at q = (2/9, 0, 0), ×6, 54 cm⁻¹, 5.3 km/s, 5.0 ps, 6.7%; branch 2 at q = (1/9, 1/9, 1/9), ×8, 27 cm⁻¹, 3.2 km/s, 7.2 ps, 5.1%; branch 1 at q = (1/9, 1/9, 1/9), ×8, 27 cm⁻¹, 3.2 km/s, 7.2 ps, 5.1%; branch 2 at q = (2/9, 0, 0), ×6, 28 cm⁻¹, 2.9 km/s, 7.4 ps, 3.0%; branch 1 at q = (2/9, 0, 0), ×6, 28 cm⁻¹, 2.9 km/s, 7.4 ps, 3.0%; branch 1 at q = (1/3, 1/9, 1/9), ×24, 46 cm⁻¹, 2.5 km/s, 2.8 ps, 2.7%; branch 3 at q = (2/9, 2/9, 0), ×12, 70 cm⁻¹, 4.0 km/s, 2.0 ps, 2.6%. The modes nearest Γ also stand for the longer waves that the mesh misses, so their shares, and those of the lowest frequencies, depend on the mesh. The four-phonon rates are sampled at random, so the lifetime and share of a mode that is scattered mostly that way can be far off.", "It would be 15% higher without four-phonon scattering, the same with one isotope of each element, and the same by relaxation times, which treat every collision as resisting the flow. Tunnelling between modes gives 47% of it, or 0.77 W/(m K), which is left out of the shares of the heat above. Our own correction for the longest sound waves, which phono3py's mesh samples poorly, gives 9% of the conductivity. In grains of 100 nm, whose walls scatter every phonon, it is 1.53 W/(m K), or 94% as much. That includes 0.77 W/(m K) of tunnelling, which was calculated again with the walls' scattering added to the modes' widths. Of the heat in those grains, tunnelling aside, half is carried below 70 cm⁻¹ and nine tenths below 265, and the lowest three branches carry 55%. Tunnelling isn't calculated again for the mean values without four-phonon scattering and with one isotope of each element, but is held at 0.77 W/(m K).", "By the fitted force constants, the lowest optical mode at Γ is 85 cm⁻¹, with 100% of its kinetic energy on O; and the lowest mode of the waves that double the cell, at X, is 64 cm⁻¹, moving the atoms mostly across the wavevector, with 92% of its kinetic energy on Ba. A mode can be low because its atoms are heavy, so these shares needn't show which atom is held most loosely.", "At 600 K its phonons are strongly damped. Heat then also shifts their frequencies, which is left out, and can change the value by a third or more.", "A separate calculation of its harmonic spectrum, by frozen waves, found no imaginary mode at its own wavevectors.", "The remaining notes are on the crystal's structure and ground state.", "At its size, the gap in r²SCAN is typically 20 to 40% too narrow, by our tests, and can be under half the real one."]}, "run_times": {"this_property": ["Drawing of randomly displaced supercells: 1 s on 4 vCPUs (Intel Xeon).", "r²SCAN single point, 30 runs: from 7 s (50 atoms, 2×2×2 k-mesh) to 27 s (50 atoms, 16 k-points) on 16 vCPUs (Intel Xeon), summing to 7.0 min.", "r²SCAN single point, 26 runs: from 13 s (30 atoms, 12 k-points) to 45 s (40 atoms, 12 k-points) on 4 vCPUs (Intel Xeon), summing to 14 min.", "r²SCAN DFPT permittivity and Born charges with their ground state (10 atoms, 7×7×7 k-mesh, further k-points of its own for the field's response): 12 s on 16 vCPUs (Intel Xeon).", "phono3py and FourPhonon, phonon Boltzmann transport with three-phonon scattering and randomly sampled four-phonon processes, after a fit of force constants to given forces (10 atoms, 729 three-phonon q-points): 43 s on 16 vCPUs (AMD EPYC).", "Together these used 3.0 vCPU-hours."]}}